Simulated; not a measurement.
{"material": "WTe₂ on PdSe₂", "family": "stacked monolayers of transition-metal dichalcogenides", "design": {"first": "PdSe2", "second": "WTe2"}, "what": "The band offsets of one monolayer on another. The barrier for an electron is the second sheet's conduction edge less the first's, and for a hole the first's valence edge less the second's. Where a sheet's two faces are of different elements, the one named last faces the other sheet. A polar sheet's free structure may be given either way up. No sheet's stability was tested. Structures are Cartesian, in Å.", "method": "Each free sheet is relaxed in r²SCAN+rVV10 within its structure type, after a rough relaxation in PBEsol. Its band edges against the vacuum are HSE06's, with r²SCAN's shift by spin–orbit coupling. A slightly strained common cell, relaxed in r²SCAN+rVV10, adds the dipole that joining makes. It stands for a twisted or incommensurate stack, on which the spacing and binding depend. The sheets' mixing of states and screening of each other are left out, as are excitons, and an alloy is one ordered cell. All is in VASP, without spin polarisation.", "check_against_measurements": {"summary": "Five measured barriers for electrons, all between dichalcogenides of Mo, W or Pt, were missed by 0.07 eV on average, and the difference between two that share a sheet by 0.13 eV, against 0.29 for predicting no change. Three are differences of excitons' energies that neglect their binding, so are probably too small (Baranowski 2017, Catanzaro 2023, Zhao 2024), one is converted from a valence offset (Li 2021, with Goryca 2019's gaps), and the only one from tunnelling spectra was missed by 0.26 eV (Zhang 2025). No polar sheet, no sheet of Zr, Hf or Pd, and no gap or binding energy was checked.", "properties": {"barrier for electrons": {"bar": "missed, with only five measured junctions and four independent changes, where it asks for six of each (their error in a change was 0.13 eV, against 0.29 for predicting none)", "least_change_taken_as_resolved": "0.3 eV"}}, "failed": {"barrier for holes": "an error in a change of 1.12 eV, against a bar of 0.35 and 1.07 for predicting no change, mostly through three doubtful measurements among nine"}}, "warnings": ["This is the prismatic form of WTe₂. The monolayer that is grown has the distorted 1T′ structure instead, with a far smaller gap (Tang et al., arXiv:1703.03151)."], "caution": "Some of these results are doubtful; see the notes after them.", "first": {"name": "PdSe2", "formula": "PdSe2", "structure_type": "pentagons, like PdSe₂", "edges_against_the_facing_vacuum_eV": {"r2SCAN": {"valence": -5.602, "conduction": -3.962}, "HSE06": {"valence": -6.01, "conduction": -3.734}, "HSE06_with_spin_orbit_shift": {"valence": -6.001, "conduction": -3.749}}, "edges_in_this_cell's_zone": ["0.42 Å⁻¹ from Γ", "0.58 Å⁻¹ from Γ"], "gap_eV": 2.252, "least_direct_gap_eV": 2.351, "vacuum_rise_from_far_to_facing_side_eV": 0.0, "before_relaxing": {"symbols": ["Pd", "Pd", "Se", "Se", "Se", "Se"], "cell": [[5.7498, 0.0, 0.0], [0.0, 5.8793, 0.0], [0.0, 0.0, 15.3986]], "positions": [[0.0, 0.0, 7.6993], [2.8749, 2.93965, 7.6993], [2.242422, -0.67612, 7.0], [-2.242422, 0.67612, 8.3986], [0.632478, 2.26353, 7.0], [-0.632478, -2.26353, 8.3986]]}, "relaxed": {"symbols": ["Pd", "Pd", "Se", "Se", "Se", "Se"], "cell": [[5.646176, 0.0, 0.0], [0.0, 5.847984, 0.0], [0.0, 0.0, 15.520992]], "positions": [[0.0, 0.0, 7.760496], [2.823088, 2.923992, 7.760496], [2.21653, 5.15414, 7.0], [3.429645, 0.693845, 8.520992], [0.606557, 2.230148, 7.0], [5.039618, 3.617837, 8.520992]]}}, "second": {"name": "WTe2", "formula": "WTe2", "structure_type": "trigonal prisms, like MoS₂", "edges_against_the_facing_vacuum_eV": {"r2SCAN": {"valence": -4.834, "conduction": -3.668}, "HSE06": {"valence": -4.999, "conduction": -3.532}, "HSE06_with_spin_orbit_shift": {"valence": -4.718, "conduction": -3.578}}, "edges_in_this_cell's_zone": ["K", "K"], "gap_eV": 1.139, "least_direct_gap_eV": 1.139, "vacuum_rise_from_far_to_facing_side_eV": -0.0, "before_relaxing": {"symbols": ["Te", "W", "Te"], "cell": [[3.6025, 0.0, 0.0], [-1.80125, 3.119857, 0.0], [0.0, 0.0, 17.598054]], "positions": [[-0.0, 2.079904, 7.0], [0.0, 0.0, 8.799027], [-0.0, 2.079904, 10.598054]]}, "relaxed": {"symbols": ["Te", "W", "Te"], "cell": [[3.541878, 0.0, 0.0], [-1.770939, 3.067357, 0.0], [0.0, 0.0, 17.598324]], "positions": [[-0.0, 2.044904, 7.0], [-0.0, 0.0, 8.799162], [-0.0, 2.044904, 10.598324]]}}, "alignment": "type II, with electrons in PdSe₂ and holes in WTe₂, 1.11 eV apart", "barriers_from_first_into_second_eV": {"electron": 0.03, "hole": -1.143}, "stack": {"principal_strains": [[0.0026, -0.009], [0.0092, -0.0026]], "spacing_A": 3.508, "rigid_binding_meV_per_A2": 16.27, "rise_of_second_sheet_by_the_dipole_eV": -0.14, "before_relaxing": {"symbols": ["Pd", "Pd", "Se", "Se", "Se", "Se", "Pd", "Pd", "Se", "Se", "Se", "Se", "Pd", "Pd", "Se", "Se", "Se", "Se", "Pd", "Pd", "Se", "Se", "Se", "Se", "Pd", "Pd", "Se", "Se", "Se", "Se", "Te", "W", "Te", "Te", "W", "Te", "Te", "W", "Te", "Te", "W", "Te", "Te", "W", "Te", "Te", "W", "Te", "Te", "W", "Te", "Te", "W", "Te", "Te", "W", "Te", "Te", "W", "Te", "Te", "W", "Te", "Te", "W", "Te", "Te", "W", "Te", "Te", "W", "Te", "Te", "W", "Te"], "cell": [[12.743623, 0.0, 0.0], [0.428124, 12.872298, 0.0], [0.0, 0.0, 22.548316]], "positions": [[10.451773, 7.723379, 7.760496], [6.585874, 6.436149, 7.760496], [6.087013, 4.196022, 7.0], [7.084735, 8.676274, 8.520992], [8.876092, 6.03639, 7.0], [4.295656, 6.835906, 8.520992], [7.731799, 2.57446, 7.760496], [3.865899, 1.28723, 7.760496], [3.795163, 11.919401, 7.0], [4.36476, 3.527355, 8.520992], [6.156118, 0.887471, 7.0], [1.575682, 1.686987, 8.520992], [5.439949, 10.297839, 7.760496], [1.574049, 9.010609, 7.760496], [1.075189, 6.770482, 7.0], [2.07291, 11.250734, 8.520992], [3.864268, 8.61085, 7.0], [12.027455, 9.410366, 8.520992], [2.719974, 5.148919, 7.760496], [11.597698, 3.861689, 7.760496], [11.098838, 1.621563, 7.0], [12.096559, 6.101815, 8.520992], [1.144293, 3.461931, 7.0], [9.30748, 4.261447, 8.520992], [0.0, 0.0, 7.760496], [9.305848, 11.585068, 7.760496], [8.806988, 9.344942, 7.0], [9.376585, 0.952896, 8.520992], [11.596067, 11.18531, 7.0], [7.01563, 11.984826, 8.520992], [11.054479, 8.17943, 15.548316], [12.518006, 9.609685, 13.749154], [11.054479, 8.17943, 11.949992], [10.090738, 4.746818, 15.548316], [11.554265, 6.177073, 13.749154], [10.090738, 4.746818, 11.949992], [9.126996, 1.314205, 15.548316], [10.590523, 2.74446, 13.749154], [9.126996, 1.314205, 11.949992], [8.591379, 10.75389, 15.548316], [10.054907, 12.184145, 13.749154], [8.591379, 10.75389, 11.949992], [7.627638, 7.321277, 15.548316], [9.091165, 8.751532, 13.749154], [7.627638, 7.321277, 11.949992], [6.663897, 3.888664, 15.548316], [8.127424, 5.318919, 13.749154], [6.663897, 3.888664, 11.949992], [5.700155, 0.456052, 15.548316], [7.163682, 1.886306, 13.749154], [5.700155, 0.456052, 11.949992], [5.164538, 9.895737, 15.548316], [6.628065, 11.325992, 13.749154], [5.164538, 9.895737, 11.949992], [4.200797, 6.463124, 15.548316], [5.664324, 7.893379, 13.749154], [4.200797, 6.463124, 11.949992], [3.237056, 3.030511, 15.548316], [4.700583, 4.460766, 13.749154], [3.237056, 3.030511, 11.949992], [2.701439, 12.470197, 15.548316], [3.736841, 1.028153, 13.749154], [2.701439, 12.470197, 11.949992], [1.737697, 9.037584, 15.548316], [3.201224, 10.467839, 13.749154], [1.737697, 9.037584, 11.949992], [0.773956, 5.604971, 15.548316], [2.237483, 7.035226, 13.749154], [0.773956, 5.604971, 11.949992], [12.553838, 2.172358, 15.548316], [1.273741, 3.602613, 13.749154], [12.553838, 2.172358, 11.949992], [12.018221, 11.612043, 15.548316], [0.31, 0.17, 13.749154], [12.018221, 11.612043, 11.949992]]}, "relaxed": {"symbols": ["Pd", "Pd", "Se", "Se", "Se", "Se", "Pd", "Pd", "Se", "Se", "Se", "Se", "Pd", "Pd", "Se", "Se", "Se", "Se", "Pd", "Pd", "Se", "Se", "Se", "Se", "Pd", "Pd", "Se", "Se", "Se", "Se", "Te", "W", "Te", "Te", "W", "Te", "Te", "W", "Te", "Te", "W", "Te", "Te", "W", "Te", "Te", "W", "Te", "Te", "W", "Te", "Te", "W", "Te", "Te", "W", "Te", "Te", "W", "Te", "Te", "W", "Te", "Te", "W", "Te", "Te", "W", "Te", "Te", "W", "Te", "Te", "W", "Te"], "cell": [[12.743623, 0.0, 0.0], [0.428124, 12.872298, 0.0], [0.0, 0.0, 22.706276]], "positions": [[10.438678, 7.720816, 7.82584], [6.581475, 6.437417, 7.824447], [6.06957, 4.19442, 7.044993], [7.090581, 8.68541, 8.579401], [8.863044, 6.044479, 7.031536], [4.287167, 6.875074, 8.564337], [7.725582, 2.567761, 7.812658], [3.866927, 1.289303, 7.865801], [3.783717, 11.933009, 7.053997], [4.391433, 3.540302, 8.627371], [6.142947, 0.882456, 7.065576], [1.574501, 1.683421, 8.618525], [5.42902, 10.300553, 7.816878], [1.569663, 8.998631, 7.814204], [1.060187, 6.753803, 7.058463], [2.081671, 11.233682, 8.583958], [3.854737, 8.624378, 7.0], [12.025244, 9.408915, 8.589984], [2.715663, 5.150946, 7.860595], [11.594342, 3.853774, 7.831192], [11.116084, 1.619556, 7.009851], [12.085723, 6.100075, 8.596541], [1.148681, 3.46143, 7.083415], [9.288306, 4.260239, 8.55578], [13.172925, 12.868052, 7.83761], [9.314608, 11.577672, 7.817961], [8.797248, 9.343535, 7.037108], [9.409014, 0.954818, 8.547345], [11.601892, 11.181815, 7.050026], [7.025462, 11.973809, 8.584474], [11.058073, 8.188498, 15.672706], [12.520433, 9.619178, 13.869492], [11.057744, 8.168499, 12.086583], [10.09817, 4.752563, 15.692717], [11.569755, 6.183372, 13.895082], [10.105389, 4.746471, 12.117058], [9.125055, 1.303312, 15.686865], [10.595974, 2.749594, 13.906454], [9.113006, 1.323025, 12.124072], [8.586644, 10.748599, 15.670321], [10.054273, 12.17882, 13.882131], [8.594247, 10.752304, 12.072379], [7.630415, 7.324328, 15.679092], [9.089323, 8.753211, 13.875601], [7.633888, 7.299492, 12.088246], [6.668838, 3.888817, 15.706276], [8.124311, 5.314333, 13.898596], [6.66913, 3.884471, 12.088272], [5.699934, 0.443452, 15.689513], [7.148909, 1.8998, 13.90497], [5.694003, 0.473675, 12.092333], [5.163865, 9.898699, 15.666253], [6.626585, 11.333182, 13.870228], [5.164045, 9.894921, 12.068148], [4.208087, 6.465873, 15.679687], [5.671667, 7.900849, 13.878331], [4.206305, 6.439249, 12.116095], [3.237202, 3.02652, 15.695832], [4.711796, 4.45017, 13.902456], [3.23428, 3.028379, 12.107835], [2.697039, 12.462099, 15.67616], [3.738627, 1.034271, 13.899161], [2.705743, 12.488549, 12.094993], [1.737566, 9.042911, 15.671764], [3.199464, 10.470471, 13.869889], [1.739635, 9.028443, 12.072857], [0.782892, 5.604534, 15.693741], [2.234027, 7.038393, 13.889961], [0.788006, 5.5929, 12.096571], [12.555798, 2.164704, 15.696429], [1.269124, 3.601241, 13.89961], [12.542416, 2.179509, 12.090888], [12.019743, 11.607204, 15.673958], [0.302505, 0.181233, 13.882772], [12.019954, 11.620745, 12.072283]]}}, "notes_on_the_results": {"warnings": ["One barrier is too near zero for this method to settle the type of alignment."]}, "run_times": ["r²SCAN+rVV10 relaxation of a free sheet in VASP, on 6×6 k-points (6 atoms): 1,271 s on 16 vCPUs (Intel Xeon).", "r²SCAN and HSE06 bands of a free sheet in VASP, on 8×8 k-points (6 atoms): 266 s on 16 vCPUs (AMD EPYC).", "r²SCAN bands of a free sheet with spin–orbit coupling in VASP, on 16×16 k-points (6 atoms): 505 s on 16 vCPUs (AMD EPYC).", "r²SCAN+rVV10 relaxation of a free sheet in VASP, on 9×9 k-points (3 atoms): 290 s on 16 vCPUs (Intel Xeon).", "r²SCAN and HSE06 bands of a free sheet in VASP, on 18×18 k-points (3 atoms): 364 s on 16 vCPUs (AMD EPYC).", "r²SCAN bands of a free sheet with spin–orbit coupling in VASP, on 36×36 k-points (3 atoms): 452 s on 16 vCPUs (AMD EPYC).", "r²SCAN+rVV10 search for the stack's spacing in VASP, on 2×2 k-points (75 atoms): 2,258 s on 60 vCPUs (Intel Xeon).", "r²SCAN+rVV10 relaxation of the stack in VASP, on 2×2 k-points, 2 runs (75 atoms): 1,007 to 1,379 s each on 60 vCPUs (Intel Xeon).", "r²SCAN+rVV10 energy and dipole of the stack in VASP, on 2×2 k-points (75 atoms): 541 s on 60 vCPUs (Intel Xeon).", "r²SCAN+rVV10 energy and dipole of the stack's lower sheet in VASP, on 2×2 k-points (30 atoms): 491 s on 60 vCPUs (AMD EPYC).", "r²SCAN+rVV10 energy and dipole of the stack's upper sheet in VASP, on 2×2 k-points (45 atoms): 822 s on 60 vCPUs (AMD EPYC)."]}